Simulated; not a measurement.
{"formula": "Sn2BiAs", "space_group": "R-3m", "property": "plasma frequency and Fermi velocity", "method": {"name": "r²SCAN+rVV10", "program": "The DFT code and BoltzTraP2 26.3.1", "known_error": "In our tests on 28 metals, its plasma frequencies missed the measured ones by 13% in the median and were mostly too high, most of all in the magnets Fe and FeSn, at 1.7 and 2.6 times the measured."}, "notes": ["BoltzTraP2 interpolated the bands from 512 irreducible k-points. The sums over the Fermi surface are at 300 K, without spin–orbit coupling. The plasma frequency is Drude's, unscreened. All electrons are taken to have one mean free path λ, which isn't calculated. Correlations that make electrons heavier are left out."], "values": {"plasma_frequency_eV": 8.52, "rms_fermi_velocity_1e5_m_per_s": 12.7, "resistivity_times_mean_free_path_1e-16_ohm_m2": 9.26, "lowest_plasma_frequency_eV": 8.26, "highest_plasma_frequency_eV": 8.64, "resistivity_times_mean_free_path_along_best_axis_1e-16_ohm_m2": 8.81, "resistivity_times_mean_free_path_along_worst_axis_1e-16_ohm_m2": 10.3}, "structure": {"cell": {"a": 4.21, "c": 21.19}, "sites": [["Sn", "6c", 0, 0, 0.2413], ["Bi", "3a", 0, 0, 0], ["As", "3b", 0, 0, 0.5]], "relaxed_in": "r²SCAN+rVV10", "starting_structure": "a calculated one from the Alexandria database"}, "ground_state": {"method": "r²SCAN+rVV10", "program": "dft", "energy_above_hull_meV_per_atom": 80, "magnetic_order": "none"}, "notes_on_the_results": {"notes": ["The plasma frequency is 8.64 eV in the ab plane and 8.26 along c, with a root mean square of 8.52. On their own k-mesh, these sums have 0.46 states per eV and atom at the Fermi level.", "The resistivity times λ is 8.81 × 10⁻¹⁶ Ω m² in the ab plane and 10.3 along c, with a harmonic mean of 9.26."]}, "run_times": {"this_property": ["r²SCAN+rVV10 single point with band energies, 2 runs (4 atoms, 500 k-points): 17 s (bands at 98 k-points) and 20 s (bands at 213 k-points) on 4 vCPUs (Intel Xeon).", "r²SCAN+rVV10 single point with band energies, 3 runs (4 atoms, 500 k-points): from 5 s (bands at 320 k-points) to 12 s (bands at 512 k-points) on 16 vCPUs, summing to 27 s.", "BoltzTraP2, band interpolation and Boltzmann transport, 3 runs (4 atoms, 4 bands): from 11 s (213 irreducible k-points) to 13 s (98 irreducible k-points) on 4 vCPUs, summing to 36 s.", "Together these used 12 vCPU-minutes."]}}